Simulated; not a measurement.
{"formula": "YNi12", "space_group": "I4/mmm", "property": "electric field gradients and quadrupole couplings", "method": {"name": "r²SCAN", "program": "our DFT code", "known_error": "In our tests on 74 crystals, none a known magnet or with a U, 83 quadrupole couplings lay typically 10% from the measured ones, but small ones can be far off, and in four salts with nearly degenerate d orbitals Fe's Mössbauer splittings were mostly 1.6 to 3 times too large."}, "notes": ["The gradients are for atoms at rest. Vzz is the tensor's principal value of largest size. A coupling is the size of eQVzz/h, for the isotope's tabulated quadrupole moment Q (Stone, IAEA, INDC(NDS)-0833, 2021). A site's number counts its element's sites in the structure's order.", "The gradients are those of the magnetic state, whose order, uneven filling of the orbitals or slight distortion can give a site a gradient or an asymmetry that the structure's symmetry forbids. Where it makes a site's atoms differ, the largest is given. An NQR line leaves out the hyperfine field of that order, which would split it.", "The remaining notes are on the crystal's structure and ground state.", "r²SCAN can give a metal moments that are too large, or that the real one lacks, and can choose the wrong order."], "caution": "Some of these results are doubtful; see the notes after them.", "values": {"sites": {"Y": {"Vzz_1e21_V_per_m2": 0.13, "asymmetry": 0.0}, "Ni1": {"Vzz_1e21_V_per_m2": -1.67, "asymmetry": 0.73, "Vzz_axis": "at 36° to its shortest bond (to Ni)", "isotope": "61Ni", "quadrupole_coupling_size_MHz": 6.53, "highest_NQR_line_MHz": 3.54}, "Ni2": {"Vzz_1e21_V_per_m2": -3.13, "asymmetry": 0.54, "Vzz_axis": "at right angles to c", "isotope": "61Ni", "quadrupole_coupling_size_MHz": 12.3, "highest_NQR_line_MHz": 6.43}, "Ni3": {"Vzz_1e21_V_per_m2": -1.45, "asymmetry": 0.39, "Vzz_axis": "at right angles to c", "isotope": "61Ni", "quadrupole_coupling_size_MHz": 5.68, "highest_NQR_line_MHz": 2.91}}}, "structure": {"cell": {"a": 8.14, "c": 4.644}, "sites": [["Y", "2a", 0, 0, 0], ["Ni", "8f", 0.25, 0.25, 0.25], ["Ni", "8i", 0.3559, 0, 0], ["Ni", "8j", 0.275, 0.5, 0]], "relaxed_in": "r²SCAN", "starting_structure": "a calculated one, made by putting other elements into a structure from the Materials Project or the Crystallography Open Database and relaxing it with the learned potential PET-OMat"}, "ground_state": {"method": "r²SCAN", "program": "our DFT code", "energy_above_hull_meV_per_atom": 46, "magnetic_order": "ferromagnetic"}, "notes_on_the_results": {"notes": ["At Ni1, a coarser mesh of k-points changes the gradient by 7%.", "At Ni2, a coarser mesh of k-points changes the gradient by 6%.", "By Löwdin's projections, Ni1's d orbitals hold 8.81 electrons, and dxy + dx²−y² − (dxz + dyz)/2 − dz² is +0.03, with z along the axis of Vzz; Ni2's d orbitals hold 8.82 electrons, and dxy + dx²−y² − (dxz + dyz)/2 − dz² is −0.01, with z along the axis of Vzz; Ni3's d orbitals hold 8.83 electrons, and dxy + dx²−y² − (dxz + dyz)/2 − dz² is +0.07, with z along the axis of Vzz. These counts move charge from anions to cations, so they compare only between sites with like neighbours, and to about 0.03 electron. A positive imbalance makes Vzz more positive, but uneven p orbitals, which aren't counted, often outweigh it.", "The gradient at Ni1, Ni2 and Ni3 is less sure than the known error says. In our repeats of gradients over 0.3 × 10²¹ V/m² that passed our other checks, our DFT code's and VASP's sizes differed by over a quarter at 17 of 48 sites of Ni and 12 of 44 of Ir, against 4% of all others.", "At Y, a coarser mesh of k-points may change the gradient by up to a quarter, or by 0.04 × 10²¹ V/m² where it is small."]}, "run_times": {"this_property": ["Our DFT code, r²SCAN single point with electric field gradients, 2 runs (13 atoms, spin-polarised): 39 s (648 k-points) and 64 s (1,215 k-points) on 16 vCPUs.", "Our DFT code, r²SCAN single point (13 atoms, 648 k-points, spin-polarised): 75 s on 16 vCPUs (Intel Xeon).", "Together these used 47 vCPU-minutes."]}}